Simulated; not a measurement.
{"formula": "Cr2N", "space_group": "P-31m", "property": "Raman spectrum", "method": {"name": "harmonic modes at Γ, from force constants by displacements in r²SCAN", "program": "The DFT code, with our own scripts for the modes and their symmetries", "known_error": "In our tests on 8 metals, half of 23 measured Raman lines were met within 2.1%, but three were 13 to 15% off."}, "notes": ["The lines' areas aren't calculated.", "The magnetic order has less symmetry than the atoms, and the modes are averaged over its domains, so any splitting that it causes is left out.", "Scattering by magnons is left out.", "The k-points can move a metal's low modes far: in our tests a denser mesh raised one by half in one metal, and made a large imaginary one real in another.", "The remaining notes are on the crystal's structure and ground state.", "A real form can lie above another if it is made at high pressure or temperature. DFT can also misrank two forms, as r²SCAN puts rutile above anatase, and hcp Co above bcc.", "r²SCAN can give a metal moments that are too large, or that the real one lacks, and can choose the wrong order.", "r²SCAN puts the magnetic metals Cr, Fe and Co too low in energy beside many of their compounds, so this crystal's energy above the hull may be too high."], "caution": "Some of these results are doubtful; see the notes after them.", "values": {"lines_allowed_by_symmetry": 6, "strongest_line_cm-1": null, "strongest_line_percent_of_area": null, "strongest_line_efficiency_1e-9_per_cm_per_sr": null, "total_efficiency_1e-9_per_cm_per_sr": null, "lines": [{"frequency_cm-1": 188, "symmetry": "Eg", "kinetic_energy_and_motion": "Cr 99%"}, {"frequency_cm-1": 230, "symmetry": "A1g", "kinetic_energy_and_motion": "Cr 100%"}, {"frequency_cm-1": 251, "symmetry": "Eg", "kinetic_energy_and_motion": "Cr 98%"}, {"frequency_cm-1": 290, "symmetry": "Eg", "kinetic_energy_and_motion": "Cr 96%"}, {"frequency_cm-1": 406, "symmetry": "A1g", "kinetic_energy_and_motion": "Cr 100%"}, {"frequency_cm-1": 609, "symmetry": "Eg", "kinetic_energy_and_motion": "N 93%; stretches Cr–N"}], "optical_modes_by_where_symmetry_allows_them": {"Raman": "2A1g + 4Eg", "infrared": "3A2u + 4Eu", "neither Raman nor infrared": "A1u + 2A2g"}}, "structure": {"cell": {"a": 4.852, "c": 4.534}, "sites": [["Cr", "6k", 0.3353, 0, 0.2454], ["N", "1a", 0, 0, 0], ["N", "2d", "1/3", "2/3", 0.5]], "relaxed_in": "r²SCAN", "starting_structure": "a measured one from the Crystallography Open Database"}, "ground_state": {"method": "r²SCAN", "program": "dft", "energy_above_hull_meV_per_atom": 138, "magnetic_order": "antiferromagnetic"}, "notes_on_the_results": {"notes": ["In r²SCAN the crystal has no gap, so any laser would be in resonance.", "A separate calculation of its harmonic spectrum, by frozen waves, found no imaginary mode at its own wavevectors.", "The remaining notes are on the crystal's structure and ground state.", "Another structure of this formula, one built by analogy with a form of Mn₂N, in space group Pbcn, lies 11 meV per atom below the crystal.", "In its magnetic order, a distortion strains the crystal by up to 1.1% and shifts atoms by up to 0.08 Å, which is averaged out in the structure that is given."]}, "run_times": {"this_property": ["r²SCAN finite-difference Γ-point phonons with their ground state (18 atoms, 480 k-points, spin-polarised): 54 min on 16 vCPUs (AMD EPYC)."]}}